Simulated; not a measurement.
{"formula": "Sn4Te3S", "space_group": "R-3m", "property": "optical response and colour of a metal", "method": {"name": "r²SCAN+rVV10", "program": "dft", "known_error": "In our tests on 21 metals, its reflectance near 633 nm missed the measured one by 4 percentage points in the median, but by 19 to 28 in copper, TiN and AuAl₂, and in an earlier test by 38 in VN."}, "notes": ["The spectrum is that of independent particles, without local fields or spin–orbit coupling. The free electrons' damping isn't calculated, but taken as 0.1 eV. The transitions between bands are smeared by 0.1 eV, and their lifetimes, which would smooth peaks and dips, are left out.", "A reflectance is a flat surface's at normal incidence, and the colour is that of its mirror reflection in daylight. They and ε are means over polarisations. The film is free-standing and has that mean ε, and the sunlight is AM1.5G. The sphere is far smaller than the wavelength, and a value for a range is a mean over photon energy.", "The remaining notes are on the crystal's structure and ground state.", "The ground state's two gaps alone don't show whether spin–orbit coupling has inverted the bands."], "caution": "Some of these results are doubtful; see the notes after them.", "structure": {"cell": {"a": 4.385, "c": 42.671}, "sites": [["Sn", "6c", 0, 0, 0.1317], ["Sn", "6c", 0, 0, 0.3772], ["Te", "3a", 0, 0, 0], ["Te", "6c", 0, 0, 0.2455], ["S", "3b", 0, 0, 0.5]], "relaxed_in": "r²SCAN+rVV10", "starting_structure": "a calculated one from the Alexandria database"}, "values": {"unscreened_plasma_energy_of_free_electrons_eV": null, "polarisation_of_plasmon_and_onset": "none, as they are those of the mean ε", "lowest_plasmon_eV": null, "interband_onset_eV": null, "reflectance_percent": {"450 nm": 70, "550 nm": 70, "633 nm": 69, "650 nm": 68}, "permittivity_at_633_nm": {"ε1": -4.9, "ε2": 50}, "interband_ε2": {"0.5 eV": 12, "0.75 eV": 23, "1 eV": 35, "1.25 eV": 47, "1.5 eV": 61, "2 eV": 49, "3 eV": 17, "5 eV": 2.9}, "plasmonic_quality_−ε1/ε2_at_633_nm": 0.1, "colour_CIELAB": {"L*": 87, "a*": 0, "b*": 0, "C*": 0}, "sunlight_absorbed_by_an_opaque_piece_percent": 34, "daylight_through_a_10_nm_film_percent": 9, "width_of_hyperbolic_range_eV": 0.0, "absorption_of_a_small_sphere_in_water_um2_per_um3": {"400 to 700 nm": 8.1, "700 to 1350 nm": 1.8}, "mean_interband_ε2_from_800_to_2500_nm": 37}, "ground_state": {"method": "r²SCAN+rVV10", "program": "dft", "energy_above_hull_meV_per_atom": 38, "magnetic_order": "none"}, "notes_on_the_results": {"notes": ["In this method it is a semimetal, whose few free carriers depend on how the Fermi level is smeared. Their plasma energy comes out about 0.3 eV, which is too rough to count as a value, and the plasmon gets none either.", "Up to 8 eV, the mean ε₂ of the transitions between bands has local peaks of 61 at 1.5 eV and 4.7 at 7.3 eV. It is already over 1 at 0.3 eV, the lowest energy that is looked at, so no onset is given.", "At 633 nm, depending on the polarisation, it reflects 68% across c and 70% along c, a contrast of 2 points.", "The absorption of a small sphere of it in water has no strong, clear peak between 0.5 and 5 eV, but rises to 183 μm² per μm³ by 5 eV. The sphere's plasmon needs ε₁ near −3.5 and a small ε₂.", "The remaining notes are on the crystal's structure and ground state.", "The ground state's bands, in r²SCAN+rVV10, touch or overlap only slightly, and that functional can close a real gap."]}, "run_times": {"this_property": ["r²SCAN+rVV10 single point with independent-particle optics (8 atoms, 256 k-points, 120 bands, k·p interpolation between the k-points): 48 s on 4 vCPUs (AMD EPYC)."]}}